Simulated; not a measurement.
{"formula": "ZrZn2Si", "space_group": "P4/mmm", "property": "orbital make-up of the electronic states", "method": {"name": "r²SCAN, with Löwdin's projections of the states", "program": "our DFT code", "known_error": "In our tests on 61 crystals, our DFT code and VASP agreed within 0.05 eV on a centre and 1 point on a share nine times in ten, but another choice of orbitals often changes a share by 10 to 60% of itself, and typically moves a centre by 0.1 eV, or by 0.3 for an early metal's d and 0.7 for a metal's p."}, "notes": ["Our DFT code projects the states on free atoms' orbitals, made orthogonal by Löwdin's method, and our own script averages over energy, so counts and shares are approximate.", "A shell's centre is the mean energy of the middle 80% of its filled states, over all its element's atoms, and its marks are the means around their 10% and 90% points. Its count includes its share of the bonds, so a formally empty shell has one too.", "In our tests against measurement (in arXiv:1505.05245 and arXiv:2007.11150), r²SCAN put the d states of Zn and Cd 1.6 to 3.2 eV too high.", "Energies are from the Fermi level, and states are counted down to −17 eV. A shell may have gaps between its marks, so its centre is a mean and needn't be a level. Weight in a distant band can pull a mark far out, and the centre too.", "Densities of states are of both spins, and are converged to about 5%, except beside narrow peaks and in dips. Those at the Fermi level are averaged over about 0.1 eV, so beside a steep edge they take in its tail.", "The rest of the states lies in shells that aren't named, such as most elements' outer s, or in no orbital, as between the atoms. Most metals' empty p shells aren't projected on, so their neighbours' counts and shares take in part of that weight."], "values": {"filled_shells": {"Zr 4d": {"electrons_per_atom": 3.9, "centre_eV": -2.77, "lower_mark_eV": -7.1, "upper_mark_eV": -0.6}, "Zn 3d": {"electrons_per_atom": 9.9, "centre_eV": -7.86, "lower_mark_eV": -8.2, "upper_mark_eV": -7.4}, "Si 3p": {"electrons_per_atom": 3.3, "centre_eV": -3.91, "lower_mark_eV": -7.5, "upper_mark_eV": -1.7}}, "states_at_the_fermi_level_per_eV_per_atom": 0.24, "mean_states_per_eV_per_atom_in_ranges_from_the_fermi_level": {"−1.5 to 0 eV": 0.27, "−0.3 to 0 eV": 0.27, "0 to 0.3 eV": 0.25, "0 to 1.5 eV": 0.41}, "shares_at_the_fermi_level_percent": {"Zr 4d": 56, "Si 3p": 13, "Zn 3d": 2, "the rest": 29}, "states_at_the_fermi_level_per_eV_per_atom_of_its_element": {"Zr 4d": 0.54, "Zn 3d": 0.009, "Si 3p": 0.13}}, "structure": {"cell": {"a": 3.906, "c": 4.133}, "sites": [["Zr", "1a", 0, 0, 0], ["Zn", "2e", 0, 0.5, 0.5], ["Si", "1c", 0.5, 0.5, 0]], "relaxed_in": "r²SCAN", "starting_structure": "a calculated one from the Alexandria database"}, "ground_state": {"method": "r²SCAN", "program": "our DFT code", "energy_above_hull_meV_per_atom": 81, "magnetic_order": "none"}, "notes_on_the_results": {"notes": ["Within 1.5 eV of the Fermi level the density of states, per eV and atom and averaged over about 0.1 eV, is highest (0.51) at +1.25 eV. Within 1.5 eV of the Fermi level it is lowest (0.24) at the Fermi level."]}, "run_times": {"this_property": ["Our DFT code, r²SCAN single point with density of states (4 atoms, 9×9×9 k-mesh, 4,624-point k-mesh for the density of states): 18 s on 4 vCPUs (AMD EPYC)."]}}